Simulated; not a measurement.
{"formula": "SrAsH", "space_group": "P2_1/m", "property": "spin–orbit splittings at the band edges", "method": {"name": "r²SCAN with spin–orbit coupling", "program": "dft", "known_error": "In our tests on 11 semiconductors with no atom heavier than tellurium, r²SCAN's split-off energies were typically 5% under the measured ones (in Carrier and Wei, arXiv:cond-mat/0403409), while its gaps are usually too narrow, and its spin splittings have had only one test against measurement (Sakano et al., arXiv:1205.3005)."}, "notes": ["The bands, and so the gap, were made self-consistent with spin–orbit coupling, with no atom moved.", "The crystal has an inversion, which with time reversal keeps every level twofold, so no band's spins are split.", "Coordinates of k are in the reciprocal axes of the conventional cell."], "structure": {"cell": {"a": 4.382, "b": 4.775, "c": 6.473, "beta": 97.34}, "sites": [["Sr", "2e", 0.2409, 0.25, 0.2534], ["As", "2e", 0.2669, 0.25, 0.7606], ["H", "2e", 0.9634, 0.25, 0.6113]], "relaxed_in": "r²SCAN", "starting_structure": "a calculated one from the Alexandria database"}, "values": {"r²SCAN_gap_without_the_coupling_eV": 0.91, "r²SCAN_gap_with_the_coupling_eV": 0.81, "valence_top_at": "Γ", "conduction_bottom_at": "near k = (0.5, 0.44, 0)", "valence_spin_splitting_meV": 0, "valence_spin_splitting_coefficient_α_eV_Å": 0, "conduction_spin_splitting_meV": 0, "conduction_spin_splitting_coefficient_α_eV_Å": 0}, "ground_state": {"method": "r²SCAN", "program": "dft", "energy_above_hull_meV_per_atom": 0, "magnetic_order": "none"}, "notes_on_the_results": {"notes": ["Without the coupling, neither edge is a threefold level that lies clear of the other bands, so no split-off energy is given.", "The remaining notes are on the crystal's structure and ground state.", "At its size, the gap in r²SCAN is typically 20 to 40% too narrow, by our tests, and can be under half the real one."]}, "run_times": {"this_property": ["r²SCAN+SOC single point with band energies (6 atoms, 72 k-points, with a search for the band edges over many further k-points): 6 s on 16 vCPUs (Intel Xeon)."]}}